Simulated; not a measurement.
{"title": "The residual resistivity of Ru (hcp) with H between the sites, 6.2 for each 100 of all its sites", "composition, at.%": {"Ru": 94.1, "H": 5.9}, "the perfect crystal": "Ru (hcp), P6_3/mmc (194)", "series": ["The residual resistivity of Ru (hcp) with H between the sites", "The residual resistivity of Ru (hcp) with defects, about 6 for each 100 of all the crystal's sites", "The residual resistivity of conductors with H between the sites, about 6 for each 100 of all the crystal's sites"], "method": "The Kubo–Greenwood formula, summed by our own script on the levels and velocities of plane-wave PAW DFT in VASP 6.6.1, in r²SCAN, PBEsol and LDA, all on structures that PBEsol relaxed at 400 eV on 2×2×2 k-points. Each method has one self-consistent run on each cell, on 8 other inequivalent k-points, at 400 eV, with a Gaussian smearing of 0.1 eV and the PBE PAW datasets H and Ru. The runs have no spin, and no moments were tried. A periodic cell conducts perfectly by itself, so each one's conductivity, as a mean over directions, was summed with an added scattering rate η of 0.1 to 0.5 eV (a Lorentzian's half width), and fitted to 1/(ρ + aη) + cη. The result is the cells' mean ρ, and the extrapolation is our own. The atoms are at rest, so it leaves out phonons, as well as grain boundaries, surfaces, spin–orbit coupling and localisation beyond the cell.", "structures found by": "Three supercells of different shapes each had 192 Ru sites. In each, 12 H atoms were put at random, but at least 2.1 Å apart, on images of one place. That place is the lowest that the learned potential PET-MAD found for a lone one, by relaxing it from 4 holes and points between neighbours. Each cell was shaken and relaxed on PET-MAD, and PBEsol then relaxed its atoms and its cell. The disorder is frozen in, and wasn't annealed. We didn't calculate whether the crystal would hold so much, or would hold it in this form, so a real film may instead have other defects, clusters or a second phase.", "our tests": "We compared about 680 of our results with about 3 defects for each 100 sites, in PBEsol, with the dilute limit by another method and program, which they needn't match exactly. In hosts with ample carriers, about 530 defects with no spin gave a median of 0.99 times that limit, with four fifths between 0.78 and 1.22 times, and all between 0.3 and 2.5. Another 70 weak scatterers, whose limit is under 5 µΩ·cm, gave 0.8 to 2.3 times, and 34 that were run with spin 0.2 to 1.9. In semimetals and other hosts with few carriers, 46 gave 0.1 to 3.3 times. That leaves out the cases that we call unresolved and ten whose guests lay in another place, and no larger amount was compared. The functionals share these errors, so their spread is no bound on them.", "lab check": "This method narrowly passed its lab check on crystals. r²SCAN (or PBEsol, for three with moments) was off by a factor of 1.32 on average, where our limit for passing is 1.35, against the measured residual resistivities of 21 crystals with 2 to 26% of vacancies or solutes. It gave 0.6 to 1.3 times the measured value, but 3.5 times for one nitride whose perfect crystal is unstable. It put in the right order all ten pairs that differ only in amount, and whose measured values differ by over 20%. None had interstitials or exchanged atoms, and none was of NiAl, TiN, Ru, Mo, Rh or Ir.", "doubts": ["The perfect crystal should give zero, but gives 0.27 µΩ·cm in r²SCAN, 0.28 µΩ·cm in PBEsol and 0.27 µΩ·cm in LDA, as the fit can take low transitions between a crystal's own bands for scattering. This value may be too high by about as much."], "the methods' range, as % of their mean": 0, "each element's rough share of the states at the Fermi level within the atoms' spheres, in r²SCAN, %": {"Ru": 100, "H": 0}, "the first cell": {"vectors, Å": [[5.392, -9.339, -8.497], [10.785, 0.0, 8.497], [-5.393, -9.34, 8.497]], "atoms, Å": [["H", 4.04, -7.0, -2.13], ["H", -2.69, -9.34, 10.61], ["H", 2.7, -14.02, 6.38], ["H", 5.39, -4.67, 10.62], ["H", 1.35, -16.34, 2.12], ["H", 0.0, -4.67, 6.37], ["H", 9.44, -7.01, -2.12], ["H", 4.05, -11.67, 10.58], ["H", 5.4, -9.34, 0.0], ["H", 10.78, -4.68, 6.38], ["H", 4.05, -11.67, 4.24], ["H", 9.43, -2.34, 4.28], ["Ru", 1.34, -14.75, 1.03], ["Ru", 2.72, -15.54, 3.2], ["Ru", 0.0, -12.45, 1.06], ["Ru", 1.33, -13.22, 3.18], ["Ru", -0.01, -12.44, 5.3], ["Ru", 1.31, -13.22, 7.46], ["Ru", -1.35, -10.12, 5.31], ["Ru", 0.0, -10.9, 7.43], ["Ru", -2.69, -7.78, 5.31], ["Ru", -1.34, -8.56, 7.42], ["Ru", 2.73, -17.11, 1.01], ["Ru", 4.09, -17.9, 3.2], ["Ru", 4.08, -14.77, 5.28], ["Ru", 5.44, -15.56, 7.46], ["Ru", 2.68, -12.45, 1.06], ["Ru", 4.05, -13.26, 3.15], ["Ru", 2.66, -12.43, 5.31], ["Ru", 4.08, -13.21, 7.46], ["Ru", 1.34, -10.11, 1.06], ["Ru", 2.66, -10.87, 3.17], ["Ru", 1.34, -10.11, 5.31], ["Ru", 2.69, -10.88, 7.44], ["Ru", 1.33, -10.11, 9.55], ["Ru", 2.64, -10.86, 11.68], ["Ru", 0.0, -7.79, 1.07], ["Ru", 1.34, -8.56, 3.19], ["Ru", 0.0, -7.79, 5.3], ["Ru", 1.35, -8.56, 7.43], ["Ru", 0.01, -7.78, 9.56], ["Ru", 1.35, -8.57, 11.68], ["Ru", -1.38, -5.46, 5.29], ["Ru", 0.0, -6.26, 7.45], ["Ru", 4.05, -14.79, 1.05], ["Ru", 5.4, -15.56, 3.17], ["Ru", 2.69, -12.45, -3.19], ["Ru", 4.01, -13.21, -1.04], ["Ru", 6.75, -14.78, 5.31], ["Ru", 8.09, -15.56, 7.43], ["Ru", 5.4, -12.46, 1.07], ["Ru", 6.75, -13.23, 3.18], ["Ru", 5.43, -12.46, 5.33], ["Ru", 6.75, -13.23, 7.44], ["Ru", 5.43, -12.47, 9.54], ["Ru", 6.76, -13.24, 11.68], ["Ru", 4.04, -10.14, -3.19], ["Ru", 5.39, -10.93, -1.08], ["Ru", 4.01, -10.13, 1.09], ["Ru", 5.43, -10.88, 3.17], ["Ru", 4.04, -10.08, 5.33], ["Ru", 5.41, -10.89, 7.44], ["Ru", 4.05, -10.08, 9.53], ["Ru", 5.45, -10.86, 11.68], ["Ru", 2.66, -7.8, -3.21], ["Ru", 4.0, -8.58, -1.06], ["Ru", 2.68, -7.78, 1.07], ["Ru", 4.04, -8.55, 3.19], ["Ru", 2.7, -7.78, 5.31], ["Ru", 4.05, -8.55, 7.43], ["Ru", 2.7, -7.78, 9.56], ["Ru", 4.05, -8.54, 11.68], ["Ru", 8.09, -17.12, 5.31], ["Ru", 9.43, -17.9, 7.43], ["Ru", 1.35, -5.45, 1.08], ["Ru", 2.7, -6.23, 3.18], ["Ru", 1.38, -5.47, 5.29], ["Ru", 2.7, -6.24, 7.43], ["Ru", 6.75, -14.79, 1.06], ["Ru", 8.08, -15.57, 3.19], ["Ru", 0.0, -3.11, 1.07], ["Ru", 1.35, -3.89, 3.18], ["Ru", 5.39, -12.43, -3.22], ["Ru", 6.77, -13.22, -1.04], ["Ru", 9.43, -14.78, 9.55], ["Ru", -0.03, -15.55, 3.19], ["Ru", 8.09, -12.45, 5.32], ["Ru", 9.44, -13.23, 7.43], ["Ru", 8.09, -12.45, 9.56], ["Ru", -1.35, -13.22, 3.17], ["Ru", 6.78, -10.13, 1.08], ["Ru", 8.09, -10.9, 3.2], ["Ru", 6.75, -10.11, 5.32], ["Ru", 8.09, -10.89, 7.44], ["Ru", 6.75, -10.11, 9.55], ["Ru", 8.09, -10.89, 11.68], ["Ru", 6.75, -10.11, 13.81], ["Ru", -2.7, -10.9, 7.43], ["Ru", 5.41, -7.8, -3.2], ["Ru", 6.77, -8.56, -1.08], ["Ru", 5.39, -7.75, 1.09], ["Ru", 6.74, -8.56, 3.19], ["Ru", 5.39, -7.78, 5.31], ["Ru", 6.74, -8.56, 7.43], ["Ru", 5.39, -7.79, 9.55], ["Ru", 6.74, -8.56, 11.68], ["Ru", 5.39, -7.78, 13.81], ["Ru", -4.05, -8.56, 7.42], ["Ru", 4.04, -5.41, -3.21], ["Ru", 5.41, -6.2, -1.03], ["Ru", 4.04, -5.44, 1.07], ["Ru", 5.39, -6.23, 3.2], ["Ru", 4.04, -5.45, 5.31], ["Ru", 5.39, -6.23, 7.43], ["Ru", 4.02, -5.47, 9.54], ["Ru", 5.4, -6.26, 11.71], ["Ru", 9.43, -14.79, 5.32], ["Ru", 10.78, -15.56, 7.42], ["Ru", -2.69, -12.45, 5.31], ["Ru", 4.04, -3.88, -1.06], ["Ru", 2.7, -3.12, 1.07], ["Ru", 4.04, -3.89, 3.19], ["Ru", 2.7, -3.12, 5.31], ["Ru", 4.04, -3.89, 7.44], ["Ru", 8.09, -12.45, 1.07], ["Ru", 9.41, -13.21, 3.21], ["Ru", 1.32, -0.81, 1.03], ["Ru", 2.69, -1.59, 3.21], ["Ru", 6.74, -10.13, -3.18], ["Ru", 8.1, -10.91, -1.06], ["Ru", -0.04, -17.13, 1.03], ["Ru", 6.71, -8.59, -5.28], ["Ru", 10.79, -12.45, 5.31], ["Ru", 1.35, -13.23, -1.07], ["Ru", 9.44, -10.12, 1.07], ["Ru", 10.79, -10.89, 3.19], ["Ru", 9.44, -10.12, 5.31], ["Ru", 10.78, -10.89, 7.43], ["Ru", 9.44, -10.12, 9.56], ["Ru", 0.0, -10.89, 3.18], ["Ru", 8.07, -7.81, -3.21], ["Ru", 9.44, -8.59, -1.04], ["Ru", 8.09, -7.78, 1.08], ["Ru", 9.44, -8.56, 3.19], ["Ru", 8.08, -7.78, 5.31], ["Ru", 9.43, -8.56, 7.44], ["Ru", 8.09, -7.78, 9.56], ["Ru", -1.35, -8.56, 3.18], ["Ru", 1.32, -14.79, 5.28], ["Ru", 8.06, -6.25, -1.01], ["Ru", 6.73, -5.45, 1.08], ["Ru", 8.09, -6.23, 3.19], ["Ru", 6.74, -5.45, 5.32], ["Ru", 8.08, -6.24, 7.44], ["Ru", 6.77, -5.46, 9.54], ["Ru", 8.09, -6.23, 11.68], ["Ru", 12.14, -14.79, 5.31], ["Ru", 2.69, -15.57, -1.08], ["Ru", 5.39, -3.11, 1.07], ["Ru", 6.72, -3.9, 3.19], ["Ru", 5.39, -3.12, 5.32], ["Ru", 6.74, -3.89, 7.44], ["Ru", 10.78, -12.42, 1.04], ["Ru", 12.16, -13.21, 3.21], ["Ru", -1.32, -10.14, 9.53], ["Ru", 5.4, -1.56, 3.19], ["Ru", 9.44, -10.13, -3.18], ["Ru", 10.78, -10.89, -1.06], ["Ru", 12.13, -10.12, 5.31], ["Ru", 2.69, -10.9, -1.06], ["Ru", 10.79, -7.79, 1.07], ["Ru", 12.13, -8.57, 3.18], ["Ru", 10.78, -7.8, 5.31], ["Ru", 1.33, -8.56, -1.06], ["Ru", 9.44, -5.46, 1.07], ["Ru", 10.78, -6.24, 3.18], ["Ru", 9.4, -5.48, 5.3], ["Ru", 10.78, -6.26, 7.46], ["Ru", 9.43, -5.45, 9.56], ["Ru", 0.0, -6.23, 3.18], ["Ru", 2.66, -12.47, 9.54], ["Ru", 9.44, -3.95, 3.18], ["Ru", 8.05, -3.13, 5.34], ["Ru", 9.41, -3.88, 7.46], ["Ru", 8.09, -3.11, 9.56], ["Ru", -1.36, -3.89, 3.18], ["Ru", 6.73, -0.77, 5.32], ["Ru", 8.08, -1.56, 7.44], ["Ru", 12.13, -10.12, 1.06], ["Ru", 13.48, -10.9, 3.18], ["Ru", 5.43, -17.13, 5.29], ["Ru", 12.14, -8.56, -1.06], ["Ru", 13.48, -7.79, 1.06], ["Ru", 4.03, -8.57, -5.31], ["Ru", 6.75, -14.79, 9.57], ["Ru", 13.48, -6.22, 3.18], ["Ru", 12.15, -5.46, 5.29], ["Ru", 2.67, -6.21, -1.03], ["Ru", 10.82, -3.09, 5.32], ["Ru", 1.38, -3.88, -1.03], ["Ru", 4.04, -10.08, 13.83], ["Ru", 10.78, -1.54, 7.43], ["Ru", 14.83, -10.11, 1.06], ["Ru", 5.38, -10.9, -5.31]]}, "run_times": ["relaxations with the learned potential PET-MAD, and not DFT, 5 runs (57 to 204 atoms): 23 to 36 s each on 4 vCPUs (AMD EPYC).", "PBEsol relaxation, in VASP, 4 runs (192 to 204 atoms): 1,174 to 1,915 s each on 32 vCPUs (AMD EPYC, Intel Xeon).", "r²SCAN single point with optical matrix elements, in VASP, 6 runs (192 to 204 atoms): 1,785 to 4,643 s each on 32 vCPUs (AMD EPYC, Intel Xeon).", "PBEsol single point with optical matrix elements, in VASP, 6 runs (192 to 204 atoms): 1,512 to 2,406 s each on 32 vCPUs (AMD EPYC, Intel Xeon).", "LDA single point with optical matrix elements, in VASP, 6 runs (192 to 204 atoms): 1,786 to 3,692 s each on 32 vCPUs (AMD EPYC)."]}